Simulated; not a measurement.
{"formula": "MoIr2Zn2", "space_group": "Cmmm", "property": "orbital make-up of the electronic states", "method": {"name": "r²SCAN, with Löwdin's projections of the states", "program": "our DFT code", "known_error": "In our tests on 61 crystals, our DFT code and VASP agreed within 0.05 eV on a centre and 1 point on a share nine times in ten, but another choice of orbitals often changes a share by 10 to 60% of itself, and typically moves a centre by 0.1 eV, or by 0.3 for an early metal's d and 0.7 for a metal's p."}, "notes": ["Our DFT code projects the states on free atoms' orbitals, made orthogonal by Löwdin's method, and our own script averages over energy, so counts and shares are approximate.", "A shell's centre is the mean energy of the middle 80% of its filled states, over all its element's atoms, and its marks are the means around their 10% and 90% points. Its count includes its share of the bonds, so a formally empty shell has one too.", "In our tests against measurement (in arXiv:1505.05245 and arXiv:2007.11150), r²SCAN put the d states of Zn and Cd 1.6 to 3.2 eV too high.", "Energies are from the Fermi level, and states are counted down to −12 eV, or −17 for Mo 4d and Zn 3d. A shell may have gaps between its marks, so its centre is a mean and needn't be a level. Weight in a distant band can pull a mark far out, and the centre too.", "Densities of states are of both spins, and are converged to about 5%, except beside narrow peaks and in dips. Those at the Fermi level are averaged over about 0.1 eV, so beside a steep edge they take in its tail.", "The rest of the states lies in shells that aren't named, such as most elements' outer s, or in no orbital, as between the atoms. Most metals' empty p shells aren't projected on, so their neighbours' counts and shares take in part of that weight.", "These states are calculated without spin–orbit coupling, which would split Ir 5d."], "structure": {"cell": {"a": 2.794, "b": 18.752, "c": 2.825}, "sites": [["Mo", "2a", 0, 0, 0], ["Ir", "4j", 0, 0.4029, 0.5], ["Zn", "4i", 0, 0.1903, 0]], "relaxed_in": "r²SCAN", "starting_structure": "a calculated one from the Alexandria database"}, "values": {"filled_shells": {"Mo 4d": {"electrons_per_atom": 5.1, "centre_eV": -3.13, "lower_mark_eV": -5.6, "upper_mark_eV": -0.6}, "Ir 5d": {"electrons_per_atom": 8.1, "centre_eV": -3.13, "lower_mark_eV": -5.8, "upper_mark_eV": -0.9}, "Zn 3d": {"electrons_per_atom": 10.0, "centre_eV": -7.36, "lower_mark_eV": -7.8, "upper_mark_eV": -6.6}}, "states_at_the_fermi_level_per_eV_per_atom": 0.44, "mean_states_per_eV_per_atom_in_ranges_from_the_fermi_level": {"−1.5 to 0 eV": 0.74, "−0.3 to 0 eV": 0.52, "0 to 0.3 eV": 0.37, "0 to 1.5 eV": 0.42}, "shares_at_the_fermi_level_percent": {"Ir 5d": 42, "Mo 4d": 31, "Zn 3d": 1, "the rest": 27}, "states_at_the_fermi_level_per_eV_per_atom_of_its_element": {"Mo 4d": 0.67, "Ir 5d": 0.45, "Zn 3d": 0.008}}, "ground_state": {"method": "r²SCAN", "program": "our DFT code", "energy_above_hull_meV_per_atom": 73, "magnetic_order": "none"}, "notes_on_the_results": {"notes": ["Within 1.5 eV of the Fermi level the density of states, per eV and atom and averaged over about 0.1 eV, is highest (1.03) at the lower end of that range. Within 1.5 eV of the Fermi level it is lowest (0.32) at +1.05 eV."]}, "run_times": {"this_property": ["Our DFT code, r²SCAN single point with density of states (5 atoms, 13×13×13 k-mesh, 13,248-point k-mesh for the density of states): 24 s on 16 vCPUs (Intel Xeon)."]}}